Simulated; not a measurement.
{"formula": "W2MoSe4S2", "space_group": "P3m1", "property": "Raman spectrum", "method": {"name": "harmonic modes at Γ, from force constants by displacements in r²SCAN+rVV10, and Born charges and Raman tensors by perturbation theory in r²SCAN, with Placzek's formula for a powder's areas at 532 nm and 300 K, off resonance", "program": "The DFT code, with our own scripts for the modes, their symmetries and their areas", "known_error": "In our tests on 40 insulators, half of 110 measured Raman lines were met within 1.4%, and nine in ten within 7%; the line of largest area was the one that is measured strongest in 8 of 10 crystals (whose spectra we took from memory), and no efficiency was set against a measured one."}, "notes": ["Strongest means of largest area. Widths aren't calculated, and a narrow line may stand taller.", "Only a few kinds of bond are examined in naming a mode's motion, so it may also stretch others.", "Polar modes are given at their transverse frequencies, with only the Raman area that is scattered within about 15 cm⁻¹ of those. Their longitudinal and oblique waves scatter at other frequencies, and are left out of the lines, the total and the shares.", "Stability away from Γ wasn't calculated.", "The values leave out spin–orbit coupling.", "The remaining notes are on the crystal's structure and ground state.", "With spin–orbit coupling a gap in r²SCAN+rVV10 is usually too narrow, so it needn't be nearer the real one than the gap without."], "caution": "Some of these results are doubtful; see the notes after them.", "values": {"lines_allowed_by_symmetry": 16, "strongest_line_cm-1": 254, "strongest_line_percent_of_area": 30, "strongest_line_efficiency_1e-9_per_cm_per_sr": 1200, "total_efficiency_1e-9_per_cm_per_sr": 4000, "lines": [{"frequency_cm-1": 5, "symmetry": "E", "area_percent_of_strongest": null, "kinetic_energy_and_motion": "W 38%, Se 31%, Mo 18%"}, {"frequency_cm-1": 20, "symmetry": "E", "area_percent_of_strongest": null, "kinetic_energy_and_motion": "W 47%, Se 40%"}, {"frequency_cm-1": 33, "symmetry": "A1", "area_percent_of_strongest": null, "kinetic_energy_and_motion": "Se 37%, W 30%, Mo 22%"}, {"frequency_cm-1": 34, "symmetry": "A1", "area_percent_of_strongest": null, "kinetic_energy_and_motion": "W 55%, Se 33%"}, {"frequency_cm-1": 170, "symmetry": "E", "area_percent_of_strongest": "<1", "kinetic_energy_and_motion": "Se 100%"}, {"frequency_cm-1": 177, "symmetry": "E", "area_percent_of_strongest": "<1", "kinetic_energy_and_motion": "Se 100%"}, {"frequency_cm-1": 246, "symmetry": "A1", "area_percent_of_strongest": 75, "kinetic_energy_and_motion": "Se 100%; stretches Mo–Se"}, {"frequency_cm-1": 251, "symmetry": "E", "area_percent_of_strongest": 23, "kinetic_energy_and_motion": "Se 54%, W 46%"}, {"frequency_cm-1": 254, "symmetry": "A1", "area_percent_of_strongest": 100, "kinetic_energy_and_motion": "Se 100%"}, {"frequency_cm-1": 287, "symmetry": "E", "area_percent_of_strongest": 1, "kinetic_energy_and_motion": "S 100%; stretches W–S"}, {"frequency_cm-1": 291, "symmetry": "E", "area_percent_of_strongest": 17, "kinetic_energy_and_motion": "Mo 62%, Se 38%; stretches Mo–Se"}, {"frequency_cm-1": 313, "symmetry": "A1", "area_percent_of_strongest": "<1", "kinetic_energy_and_motion": "Se 54%, W 46%"}, {"frequency_cm-1": 342, "symmetry": "E", "area_percent_of_strongest": 86, "kinetic_energy_and_motion": "S 74%, W 26%; stretches W–S"}, {"frequency_cm-1": 359, "symmetry": "A1", "area_percent_of_strongest": "<1", "kinetic_energy_and_motion": "Mo 62%, Se 38%; stretches Mo–Se"}, {"frequency_cm-1": 419, "symmetry": "A1", "area_percent_of_strongest": 32, "kinetic_energy_and_motion": "S 100%; stretches W–S"}, {"frequency_cm-1": 425, "symmetry": "A1", "area_percent_of_strongest": "<1", "kinetic_energy_and_motion": "S 75%, W 25%; stretches W–S"}], "optical_modes_by_where_symmetry_allows_them": {"Raman and infrared": "8A1 + 8E"}, "mean_electronic_permittivity": 11.25}, "structure": {"cell": {"a": 3.254, "c": 19.984}, "sites": [["W", "1a", 0, 0, 0], ["W", "1b", "1/3", "2/3", 0.32], ["Mo", "1a", 0, 0, 0.6505], ["Se", "1a", 0, 0, 0.2358], ["Se", "1a", 0, 0, 0.4042], ["Se", "1b", "1/3", "2/3", 0.5667], ["Se", "1b", "1/3", "2/3", 0.7344], ["S", "1b", "1/3", "2/3", 0.0768], ["S", "1b", "1/3", "2/3", 0.9232]], "relaxed_in": "r²SCAN+rVV10", "starting_structure": "a calculated one from the Alexandria database"}, "ground_state": {"method": "r²SCAN+rVV10", "program": "dft", "energy_above_hull_meV_per_atom": 21, "magnetic_order": "none"}, "notes_on_the_results": {"notes": ["Its lines under 50 cm⁻¹ aren't counted among the strongest, in the shares or in the efficiencies. They lie close to the laser's own line, and their areas go nearly as the inverse square of an unsure frequency. As calculated, and in percent of the strongest line above 50 cm⁻¹, those areas are 105 at 5, 16 at 20, 10 at 33 and 1 at 34 cm⁻¹.", "The line at 342 cm⁻¹ is 86% as strong as the strongest, so a small error could make them change places.", "In the vibration at 254 cm⁻¹, with the largest move of an atom taken as 0.1 Å, the first-order changes of length include +0.07 Å for W–Se (2.52 Å long).", "For the three strongest lines above 50 cm⁻¹, the sites with at least 15% of the kinetic energy are: Se2 (49%) and Se1 (49%) in the A1 line at 254 cm⁻¹; S1 (37%), S2 (37%) and W1 (26%) in the E line at 342 cm⁻¹; Se3 (49%) and Se4 (49%) in the A1 line at 246 cm⁻¹. An element's sites are numbered in the structure's order.", "With a least direct gap of only 0.89 eV in r²SCAN+rVV10, the Raman strengths are rough, and in our test a gap of 1.2 eV gave ZnO the wrong strongest line. They grow fast as a gap narrows, so any error in the gap shows in them, and a laser of 2.33 eV that is near the real gap, or above it, gives other strengths, by resonance.", "The lowest frequency is too near zero to tell whether the crystal would distort, since for such a vibration a real one under 20 cm⁻¹ can't be told from an imaginary one.", "The remaining notes are on the crystal's structure and ground state.", "In a separate calculation of its elastic constants at 0 K, a strain lowered the structure's energy, so it came out mechanically unstable. These values are for it undistorted.", "At its size, the gap in r²SCAN+rVV10 is typically 20 to 40% too narrow, by our tests, and can be under half the real one."]}, "run_times": {"this_property": ["r²SCAN+rVV10 finite-difference Γ-point phonons with their ground state (9 atoms, 144 k-points): 76 s on 16 vCPUs (AMD EPYC).", "r²SCAN DFPT permittivity and Born charges with their ground state (9 atoms, 144 k-points, further k-points of its own for the field's response): 29 s on 16 vCPUs (AMD EPYC).", "r²SCAN DFPT Raman tensors and χ⁽²⁾ with their ground state (9 atoms, 98 k-points, 588-point k-mesh for the density and further k-points of its own for the field's response): 5.4 min on 16 vCPUs (Intel Xeon).", "Together these used 1.9 vCPU-hours."]}}